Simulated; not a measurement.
{"formula": "K2Y2USe6", "space_group": "C2/m", "property": "refractive index and optical absorption", "method": {"name": "r²SCAN+rVV10 by independent particles, moved to HSE06's gap, without excitons, local fields, phonons or spin–orbit coupling", "program": "dft", "known_error": "We have no test on magnets, and in our tests on 54 other crystals with direct gaps over 1.2 eV, it missed the refractive index measured below the gap by 3% on average."}, "notes": ["Spin–orbit coupling, which is left out, splits a partly filled f shell, and may change the gap and this spectrum markedly.", "The onsets share the error of HSE06's gap. We have no test on such magnets, and in our tests on four magnetic dioxides of actinides HSE06 missed the measured gap by 0.3 eV on average.", "The remaining notes are on the crystal's structure and ground state.", "A partly filled 5f shell has several states in r²SCAN, and a calculation can end in one that is up to 0.1 eV per atom above the lowest, with another gap and another ranking of the magnetic orders.", "The ground state's moments on uranium are the spins alone, without the orbital moments that spin–orbit coupling brings. The real moments on uranium, and their order, may be quite different, or they may vanish.", "r²SCAN puts the filled 5f levels of uranium too high and the empty ones too low, so the real gap may be much wider than r²SCAN's.", "With spin–orbit coupling a gap in r²SCAN+rVV10 is usually too narrow, so it needn't be nearer the real one than the gap without.", "r²SCAN+rVV10 can choose the wrong magnetic order, or give one to a crystal that really has none."], "caution": "Some of these results are doubtful; see the notes after them.", "values": {"refractive_index_at_long_wavelengths": 2.16, "electronic_permittivity": 4.68, "refractive_index_at_589_nm": 2.26, "refractive_index_at_589_nm_by_polarisation": {"perpendicular to the ab plane": 2.12, "at 3° from a": 2.33, "at 3° from b": 2.33}, "birefringence_at_long_wavelengths": 0.166, "birefringence_at_589_nm": 0.211, "abbe_number": null, "onset_of_direct_absorption_at_1_per_μm_eV": 2.62, "onset_above_band_gap_eV": 0.08, "onset_of_direct_absorption_at_10_per_μm_eV": 3.87, "direct_absorption_at_589_nm_per_μm": 0, "efficiency_of_an_ideal_solar_cell_0.5_μm_thick_by_direct_absorption_percent": 4.9}, "structure": {"cell": {"a": 7.182, "b": 12.469, "c": 8.032, "beta": 107.54}, "sites": [["K", "4g", 0, 0.1678, 0], ["Y", "4h", 0, 0.3332, 0.5], ["U", "2c", 0, 0, 0.5], ["Se", "4i", 0.2618, 0, 0.296], ["Se", "8j", 0.2338, 0.1658, 0.7046]], "relaxed_in": "r²SCAN+rVV10", "starting_structure": "a calculated one from the Alexandria database"}, "ground_state": {"method": "r²SCAN+rVV10", "program": "dft", "energy_above_hull_meV_per_atom": 11, "magnetic_order": "antiferromagnetic"}, "notes_on_the_results": {"notes": ["Every transition is moved up by 1.63 eV, which makes the least direct gap 2.60 eV, as in HSE06. The band gap in HSE06 is 2.54 eV, and without phonons nothing is absorbed between the two.", "The transition across r²SCAN+rVV10's least direct gap is forbidden or nearly so: its Kane energy 2|p|²/m is under 0.01 eV. The first transition at that point whose mean Kane energy is 1 eV or more lies 2.14 eV higher.", "Some polarisation reaches 1 per μm at 2.61 eV, but from 3.12 to 3.32 eV none does, and only at 3.38 eV do they all. The first polarisation lies along a and the last at 20° from c, 81° apart. In between, the strongest absorption falls back to 0.01 per μm, at 2.96 eV.", "Up to 10 eV, the mean ε₂, smoothed by 0.1 eV, has peaks of 6.2 at 5.1 eV, 7.1 at 8.3 eV and 6.3 at 9.0 eV.", "The mean index rises by 0.0999 from 656 to 486 nm, for an Abbe number of 12.6, which doesn't count, since the crystal absorbs at or near those wavelengths.", "Sunlight (AM1.5G) offers 5.7 mA/cm² above the band gap of 2.54 eV, of which a film 500 nm thick on a mirror, with no reflection at its front, absorbs 2.4 by direct transitions. With only the radiative loss of a perfect absorber with that gap, a film's efficiency would be 4.9%. That is as uncertain as the absorption near the edge.", "The shift exceeds the gap that it corrects, so the strength of the absorption near the edge is uncertain. Where that absorption is strong, the index is uncertain too, even at long wavelengths. In a magnet one shift for all transitions is crude, and those within an ion's own shell, which colour many such crystals, are missing. Its magnetic order, with its orbitals, has less symmetry than the given structure, and so adds to any difference between polarisations. Domains, or warmth, would average that part out. With uranium, spin–orbit coupling could lower the edge by anything from almost nothing to about 1.2 eV, and no value from this spectrum is corrected for that. If p, d or f levels of uranium form a band edge, spin–orbit coupling mixes them, which can brighten a weak or forbidden transition, though not one that parity forbids, and can shrink the spread between polarisations. r²SCAN+rVV10 misplaces the f levels of uranium, so the transitions from or to them are unreliable.", "A weaker band lies below the main absorption, and the onset at 1 per μm may be either's.", "The remaining notes are on the crystal's structure and ground state.", "In its magnetic order, a distortion strains the crystal by up to 0.3%, which is averaged out in the structure that is given.", "The ground state's band edges weren't searched for again with spin–orbit coupling, so its gap with that may be too wide."]}, "run_times": {"this_property": ["HSE06 single point with band energies, 2 runs (22 atoms, 18 k-points, bands at 8 k-points, spin-polarised): 2.8 to 3.1 h each on 32 vCPUs (Intel Xeon).", "PBEsol+U single point, 2 runs (22 atoms, 4 k-points, spin-polarised): 39 s to 6.1 min each on 4 vCPUs (Intel Xeon).", "PBEsol+U search for the lowest filling of the orbitals (22 atoms, 4 k-points, spin-polarised, light settings): 11 min on 4 vCPUs (Intel Xeon).", "r²SCAN+rVV10 single point with independent-particle optics, with its SCF unconverged, 2 runs (22 atoms, 72 k-points, spin-polarised): 8.3 min (1 k-point for the optics, 80 empty bands) and 9.6 min (163 empty bands) on 16 vCPUs (Intel Xeon).", "r²SCAN+rVV10 single point with independent-particle optics, 2 runs (22 atoms, 72 k-points, spin-polarised): 18 min (1 k-point for the optics, 80 empty bands) and 69 min (163 empty bands, k·p interpolation between the k-points) on 32 vCPUs (Intel Xeon).", "Together these used 240 vCPU-hours."]}}